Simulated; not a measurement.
{"fragment": "AlH2Cl", "formula": "AlH2Cl", "face": "RhAl(110)", "about": "Part of a network of reactions for the thermal atomic layer deposition of RhAl on itself. The slab was cut from the crystal at rev-vdW-DF2's lattice (a = 2.990 Å), and is 6.4 Å thick, with its lowest 50% of atoms held and Al and Rh outermost. In rev-vdW-DF2 it had the lowest surface energy of 8 endings of 5 low-index faces that aren't polar, each in its smallest cell, at chemical potentials midway between those of the film's equilibria with its two neighbouring solids. In rev-vdW-DF2's tests of this slab with Cl, CO and an adatom, a finer k-mesh than the energies' moved an energy of adsorption by up to 0.04 eV (2.3%), a wider cell (where the site was the same) by 0.009 eV (0.5%), and more held layers by 0.06 eV (3.7%), where the percentages are of those energies' mean size.", "method": "Plane-wave PAW DFT. rev-vdW-DF2 made the structures and vibrations, from starts that learned potentials proposed, and r²SCAN+rVV10, optB88-vdW and RPBE are single points on those structures. optB88-vdW is close kin to rev-vdW-DF2, so their agreement shows little, and RPBE has no dispersion, so it binds large fragments too weakly. A star marks what is adsorbed. Each fragment is alone in its cell on a clean face, where a film that grows is crowded and rough. Energies are electronic, with no zero-point energy unless they say so. The slab is Al32Rh32, with its lowest 32 atoms held, in a cell of 1.01 nm² by 22.5 Å, with a dipole correction. Its k-mesh is 2×2 shifted for structures and 3×3 for energies, which are extrapolated from a Gaussian smearing of 0.2 eV. Each energy had a search for lower electronic states. rev-vdW-DF2's also tested for a magnet, and the other methods have spin only where it found one. Free molecules and solids were relaxed in rev-vdW-DF2 too, in cells and meshes of their own, and each method has one cutoff for them and the slab. Atoms count as bonded within 1.22 times the sum of their covalent radii plus 0.1 Å, and hollows of different stacking aren't told apart. Wavenumbers are with the slab held still, so by the reduced mass the stretch of a bond to one of its atoms is too low, by up to about half where that atom is much the lighter.", "search": "The learned potential PET-MAD relaxed 40 starts, which were made by docking it at random sites. It then tried 16 changes to the lowest. Another learned potential relaxed 96 more starts. DFT relaxed 2 of the proposed structures.", "known_errors": ["Against 9 binding energies of H, O and small molecules on Ru, Rh and Ir, derived from measurements, the mean absolute error was 0.33 eV (29% of the mean size) in rev-vdW-DF2, 0.49 (43%) in r²SCAN+rVV10, 0.33 (29%) in optB88-vdW and 0.29 (25%) in RPBE. In rev-vdW-DF2, all of them were too strong. RPBE's error is mostly that of NH₃ and two alkanes, which it binds too weakly or not at all. In rev-vdW-DF2, 7 differences between them of over 0.2 eV (0.61 on average) were 25% off, and 100% had the right sign. So rev-vdW-DF2 missed our pass mark (0.2 eV and 25%, with differences under 50% off and 85% right in sign). Trends between faces are barely tested. No measured case had a halogen, a precursor or a large ligand, or was on Mo or a compound.", "In all 26 whole reactions that were checked against tabulated enthalpies (of metal halides, carbonyls and RuO₄), all four methods put the way from the gaseous precursor to the film too far uphill, by a mean 1.6 to 1.9 eV a molecule (47% to 57% of the mean size). Their spread doesn't show this error, and how it's shared among the steps is unknown.", "A random 75 early fragments were searched again, about three times as hard and from another seed. In rev-vdW-DF2 that found a state over 0.1 eV lower (3% of a mean formation energy) in 6 of them, by at most 0.8 eV. The larger ones among them had had about 50 to 65 starts on PET-MAD, where later ones have 112."], "first_starts_that_became_something_else_on_PET-MAD": {"AlHCl* + H*": 9, "AlCl* + 2 H*": 4}, "adsorption_energy_eV": {"reaction": "AlH2Cl(g) → AlH2Cl*", "rev-vdW-DF2": -3.14, "r²SCAN+rVV10": -3.63, "optB88-vdW": -2.94, "RPBE": -2.59, "range": "1.04 eV, 34% of their mean size (0.69 eV without RPBE)", "signs": "agree"}, "formation_energy_eV": {"reaction": "Al(solid) + HCl(g) + 0.5 H2(g) → AlH2Cl*", "rev-vdW-DF2": -3.32, "r²SCAN+rVV10": -3.73, "optB88-vdW": -3.33, "RPBE": -2.79, "range": "0.94 eV, 29% of their mean size (0.41 eV without RPBE)", "signs": "agree"}, "desorption": {"about": "Whole, by detailed balance with an ideal gas, assuming that every collision sticks with no barrier, on 15 sites a nm². It may react sooner. The adsorbate's atoms vibrate harmonically on a rigid slab, with imaginary modes and those under 50 cm⁻¹ raised to that, which understates the entropy of what is loosely bound.", "°C": [200, 300, 400], "rev-vdW-DF2_zero_point_change_on_adsorbing_eV": 0.0, "free_energy_of_adsorption_at_10_Pa_eV": {"rev-vdW-DF2": [-1.96, -1.72, -1.49], "r²SCAN+rVV10": [-2.45, -2.22, -1.98], "optB88-vdW": [-1.76, -1.53, -1.3], "RPBE": [-1.41, -1.17, -0.94]}, "log10_rate_constant_per_s": {"rev-vdW-DF2": [-16.9, -11.2, -7.2], "r²SCAN+rVV10": [-22.1, -15.5, -10.9], "optB88-vdW": [-14.8, -9.5, -5.8], "RPBE": [-11.0, -6.4, -3.1], "range": [11.1, 9.1, 7.8], "range_without_RPBE": [7.3, 6.0, 5.1]}}, "in_rev-vdW-DF2": {"bonded": "Al to 2 Al and 2 Rh; H to 1 Rh (×2)", "bonds_to_the_slab_Å": {"Al1–Rh(s)": [2.41, 2.41], "Al1–Al(s)": [2.94, 2.95], "H3–Rh(s)": [1.65], "H4–Rh(s)": [1.65]}, "own_bonds_Å": {"Al1–Cl2": 2.1, "Al1–H3": 2.03, "Al1–H4": 2.03}, "bader_charge_e": 0.68, "bader_charges_e": {"Al1": 1.99, "Cl2": -0.79, "H3": -0.26, "H4": -0.26}, "work_function_eV": {"clean": 5.05, "with_it": 5.19}, "d_band_centre_of_the_bonded_atoms_when_clean_eV": -1.61, "largest_move_of_a_slab_atom_Å": 0.18, "wavenumbers_cm-1": "32 64 125 196 198 215 228 519 527 578 1753 1762", "poses_and_their_eV_above_it_on_the_structures_mesh": [["Al to 2 Al and 2 Rh; H to 1 Rh (×2)", 0.0], ["Al to 2 Al and 2 Rh; H to 1 Rh; H to 1 Al", 0.4]], "structure_Å": "Al1 0.00 0.00 1.87; Cl2 -0.02 0.01 3.96; H3 1.17 1.63 1.57; H4 -1.14 -1.65 1.57; Al(s) 1.81 -1.28 -0.08; Al(s) -1.80 1.27 -0.08; Rh(s) 0.89 1.24 -0.01; Rh(s) -0.87 -1.25 -0.01"}, "run_times": ["a search for a fragment's poses with the learned potential PET-MAD (68 atoms): 124 s on 16 vCPUs (AMD EPYC).", "relaxations with a learned potential, and not DFT (68 atoms): 6 s on one shared H100.", "rev-vdW-DF2 relaxation of a slab, 3 runs (64 to 68 atoms): 21 to 122 s each on 16 vCPUs (AMD EPYC, Intel Xeon).", "rev-vdW-DF2 single point on a slab, with a search for lower electronic states, 3 runs (64 to 68 atoms): 12 to 409 s each on 16 vCPUs (AMD EPYC, Intel Xeon).", "r²SCAN+rVV10 single point on a slab, with a search for lower electronic states, 2 runs (64 to 68 atoms): 55 to 64 s each on 16 vCPUs (AMD EPYC).", "optB88-vdW single point on a slab, with a search for lower electronic states, 2 runs (64 to 68 atoms): 19 to 26 s each on 16 vCPUs (AMD EPYC).", "RPBE single point on a slab, with a search for lower electronic states, 2 runs (64 to 68 atoms): 16 to 23 s each on 16 vCPUs (AMD EPYC).", "rev-vdW-DF2 force constants of an adsorbate by finite differences in the DFT code (68 atoms): 194 s on 16 vCPUs (AMD EPYC)."]}